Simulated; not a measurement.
{"formula": "Zr2Ru3Ga2", "space_group": "C2/m", "property": "electric field gradients and quadrupole couplings", "method": {"name": "r²SCAN", "program": "dft", "known_error": "In our tests on 74 crystals, 83 quadrupole couplings of various elements lay typically 10% from the measured ones, and within 25% four times in five, though small ones can be far off."}, "notes": ["The gradients are for atoms at rest. Vzz is the tensor's principal value of largest size. A coupling is the size of eQVzz/h, for the isotope's tabulated quadrupole moment Q (Stone, IAEA, INDC(NDS)-0833, 2021). A site's number counts its element's sites in the structure's order."], "caution": "Some of these results are doubtful; see the notes after them.", "values": {"sites": {"Zr": {"Vzz_1e21_V_per_m2": 6.55, "asymmetry": 0.45, "isotope": "91Zr", "quadrupole_coupling_size_MHz": 27.9, "highest_NQR_line_MHz": 8.06}, "Ru1": {"Vzz_1e21_V_per_m2": -5.0, "asymmetry": 0.44, "isotope": "101Ru", "quadrupole_coupling_size_MHz": 55.6, "highest_NQR_line_MHz": 16.1}, "Ru2": {"Vzz_1e21_V_per_m2": -3.92, "asymmetry": 0.6, "isotope": "101Ru", "quadrupole_coupling_size_MHz": 43.6, "highest_NQR_line_MHz": 12.3}, "Ga": {"Vzz_1e21_V_per_m2": -8.61, "asymmetry": 0.09, "Vzz_axis": "towards a neighbouring Ru", "isotope": "69Ga", "quadrupole_coupling_size_MHz": 35.6, "highest_NQR_line_MHz": 17.8}}}, "structure": {"cell": {"a": 7.904, "b": 4.515, "c": 7.479, "beta": 120.97}, "sites": [["Zr", "4i", 0.2501, 0, 0.8338], ["Ru", "2a", 0, 0, 0], ["Ru", "4i", 0.4692, 0, 0.2771], ["Ga", "4i", 0.1952, 0, 0.3906]], "relaxed_in": "r²SCAN", "starting_structure": "a calculated one from the Alexandria database"}, "ground_state": {"method": "r²SCAN", "program": "dft", "energy_above_hull_meV_per_atom": 85, "magnetic_order": "none"}, "notes_on_the_results": {"notes": ["By Löwdin's projections, Ga's p orbital along the axis of Vzz holds 0.86 electrons, and the two across it 0.74 each on average. These counts move charge from anions to cations, so they compare only between sites with like neighbours, and to about 0.03 electron. In our tests an imbalance of under 0.2 electron followed the gradient poorly.", "At Zr, Ru1 and Ru2, a coarser mesh of k-points may change the gradient by up to a quarter, or by 0.04 × 10²¹ V/m² where it is small."]}, "run_times": {"this_property": ["r²SCAN single point with electric field gradients, 2 runs (7 atoms): 16 s (1,728 k-points) and 26 s (3,564 k-points) on 16 vCPUs (AMD EPYC).", "r²SCAN single point (7 atoms, 768 k-points): 43 s on 4 vCPUs (AMD EPYC).", "Together these used 14 vCPU-minutes."]}}